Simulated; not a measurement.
{"formula": "Cs2KAt3", "space_group": "P-3m1", "property": "spin–orbit splittings at the band edges", "method": {"name": "r²SCAN with spin–orbit coupling", "program": "dft", "known_error": "In our tests on 11 semiconductors with no atom heavier than tellurium, r²SCAN's split-off energies were typically 5% under the measured ones (in Carrier and Wei, arXiv:cond-mat/0403409), while its gaps are usually too narrow, and its spin splittings have had only one test against measurement (Sakano et al., arXiv:1205.3005)."}, "notes": ["The bands, and so the gap, were made self-consistent with spin–orbit coupling, with no atom moved.", "The crystal has an inversion, which with time reversal keeps every level twofold, so no band's spins are split.", "The remaining notes are on the crystal's structure and ground state.", "Nearly all the compounds of At from which the hull is built are copies of like elements' compounds, so a missing competing phase is likelier than usual.", "Spin–orbit coupling, left out unless a result names it, is strong in At. In our r²SCAN tests it raised four astatides' formation energies by 0.2 eV per At atom, lowered KAtF₄'s by as much, and narrowed the astatides' gaps by up to 0.9 eV.", "The gap in r²SCAN+rVV10 is typically 20 to 30% too narrow, by our tests.", "With spin–orbit coupling a gap in r²SCAN+rVV10 is usually too narrow, so it needn't be nearer the real one than the gap without."], "caution": "Some of these results are doubtful; see the notes after them.", "structure": {"cell": {"a": 5.352, "c": 13.331}, "sites": [["Cs", "2d", "1/3", "2/3", 0.3224], ["K", "1a", 0, 0, 0], ["At", "1b", 0, 0, 0.5], ["At", "2d", "1/3", "2/3", 0.8557]], "relaxed_in": "r²SCAN+rVV10", "starting_structure": "a guess, made by putting other elements into another crystal's structure, with its cell estimated from like compounds, by learned potentials and a fit to DFT's volumes"}, "values": {"r²SCAN_gap_without_the_coupling_eV": 3.69, "r²SCAN_gap_with_the_coupling_eV": 2.87, "valence_top_at": "Γ", "conduction_bottom_at": "Γ", "valence_spin_splitting_meV": 0, "valence_spin_splitting_coefficient_α_eV_Å": 0, "conduction_spin_splitting_meV": 0, "conduction_spin_splitting_coefficient_α_eV_Å": 0}, "ground_state": {"method": "r²SCAN+rVV10", "program": "dft", "energy_above_hull_meV_per_atom": 33, "magnetic_order": "none"}, "notes_on_the_results": {"notes": ["Without the coupling, the valence edge at Γ has three levels within 20 meV. With it, the second pair of levels there lies 13 meV lower than the first, and the third 341 meV lower. The closest fit to one threefold level has a split-off energy of 334 meV. That doesn't count as a value, since without the coupling another level lies only 262 meV beyond them, and may be among those pairs.", "Without the coupling, the conduction edge isn't a threefold level that lies clear of the other bands, so it gets no split-off energy."]}, "run_times": {"this_property": ["r²SCAN single point, 2 runs (6 atoms): 6 s (36 k-points) and 17 s (144 k-points) on 4 vCPUs (Intel Xeon).", "r²SCAN single point with band energies, 2 runs (6 atoms, 36 k-points): 7 s (bands at 3 k-points) and 21 s (bands at 51 k-points) on 4 vCPUs (Intel Xeon).", "r²SCAN+SOC single point with band energies (6 atoms, 36 k-points, with a search for the band edges over many further k-points): 63 s on 16 vCPUs (Intel Xeon).", "Together these used 20 vCPU-minutes."]}}